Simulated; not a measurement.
{"formula": "YAu4Zn2Al", "space_group": "R-3m", "property": "orbital make-up of the electronic states", "method": {"name": "r²SCAN, with Löwdin's projections of the states", "program": "our DFT code", "known_error": "In our tests on 61 crystals, our DFT code and VASP agreed within 0.05 eV on a centre and 1 point on a share nine times in ten, but another choice of orbitals often changes a share by 10 to 60% of itself, and typically moves a centre by 0.1 eV, or by 0.3 for an early metal's d and 0.7 for a metal's p."}, "notes": ["Our DFT code projects the states on free atoms' orbitals, made orthogonal by Löwdin's method, and our own script averages over energy, so counts and shares are approximate.", "A shell's centre is the mean energy of the middle 80% of its filled states, over all its element's atoms, and its marks are the means around their 10% and 90% points. Its count includes its share of the bonds, so a formally empty shell has one too.", "In our tests against measurement (in arXiv:1505.05245 and arXiv:2007.11150), r²SCAN put the d states of Zn and Cd 1.6 to 3.2 eV too high.", "Energies are from the Fermi level, and states are counted down to −12 eV, or −17 for Y 4d, Zn 3d and Al 3p. A shell may have gaps between its marks, so its centre is a mean and needn't be a level. Weight in a distant band can pull a mark far out, and the centre too.", "Densities of states are of both spins, and are converged to about 5%, except beside narrow peaks and in dips. Those at the Fermi level are averaged over about 0.1 eV, so beside a steep edge they take in its tail.", "The d shell of Y is wide enough to take in part of the neighbours' states, so its weight in the filled states and at the Fermi level can be too high.", "These states are calculated without spin–orbit coupling, which would split Au 5d."], "caution": "Some of these results are doubtful; see the notes after them.", "values": {"filled_shells": {"Y 4d": {"electrons_per_atom": 2.3, "centre_eV": -2.54, "lower_mark_eV": -6.3, "upper_mark_eV": -0.3}, "Au 5d": {"electrons_per_atom": 9.7, "centre_eV": -5.23, "lower_mark_eV": -6.9, "upper_mark_eV": -3.9}, "Zn 3d": {"electrons_per_atom": 10.0, "centre_eV": -7.7, "lower_mark_eV": -8.0, "upper_mark_eV": -6.5}, "Al 3p": {"electrons_per_atom": 2.7, "centre_eV": -4.61, "lower_mark_eV": -8.3, "upper_mark_eV": -0.6}}, "states_at_the_fermi_level_per_eV_per_atom": 0.31, "mean_states_per_eV_per_atom_in_ranges_from_the_fermi_level": {"−1.5 to 0 eV": 0.33, "−0.3 to 0 eV": 0.32, "0 to 0.3 eV": 0.32, "0 to 1.5 eV": 0.33}, "shares_at_the_fermi_level_percent": {"Y 4d": 30, "Al 3p": 15, "Au 5d": 11, "the rest": 43}, "states_at_the_fermi_level_per_eV_per_atom_of_its_element": {"Y 4d": 0.75, "Au 5d": 0.071, "Zn 3d": 0.006, "Al 3p": 0.37}}, "structure": {"cell": {"a": 4.406, "c": 25.796}, "sites": [["Y", "3a", 0, 0, 0], ["Au", "6c", 0, 0, 0.1332], ["Au", "6c", 0, 0, 0.3967], ["Zn", "6c", 0, 0, 0.2468], ["Al", "3b", 0, 0, 0.5]], "relaxed_in": "r²SCAN", "starting_structure": "a calculated one from the Alexandria database"}, "ground_state": {"method": "r²SCAN", "program": "our DFT code", "energy_above_hull_meV_per_atom": 55, "magnetic_order": "none"}, "notes_on_the_results": {"notes": ["Within 1.5 eV of the Fermi level the density of states, per eV and atom and averaged over about 0.1 eV, is highest (0.41) at the lower end of that range. Within 1.5 eV of the Fermi level it is lowest (0.27) at +1.45 eV.", "The rest of the states lies in shells that aren't named, such as most elements' outer s, or in no orbital, as between the atoms. At the Fermi level it is so large that the named shells are a poor description. Most metals' empty p shells aren't projected on, so their neighbours' counts and shares take in part of that weight."]}, "run_times": {"this_property": ["Our DFT code, r²SCAN single point with density of states (8 atoms, 10×10×10 k-mesh, 17×17×17 k-mesh for the density of states): 24 s on 16 vCPUs (AMD EPYC)."]}}